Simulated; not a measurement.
{"formula": "Ba2Ni2Sb2N", "space_group": "C2/m", "property": "plasma frequency and Fermi velocity", "method": {"name": "r²SCAN", "program": "The DFT code and BoltzTraP2 26.3.1", "known_error": "In our tests on 28 metals, its plasma frequencies missed the measured ones by 13% in the median and were mostly too high, most of all in the magnets Fe and FeSn, at 1.7 and 2.6 times the measured."}, "notes": ["BoltzTraP2 interpolated the bands from 947 irreducible k-points. The sums over the Fermi surface are at 300 K, without spin–orbit coupling. The plasma frequency is Drude's, unscreened. All electrons are taken to have one mean free path λ, which isn't calculated. Correlations that make electrons heavier are left out.", "These are the figures of the magnetic order that is given, and can change much with that order."], "caution": "The crystal's structure or ground state is in some doubt; see the notes after the results.", "structure": {"cell": {"a": 12.956, "b": 4.25, "c": 7.693, "beta": 127.15}, "sites": [["Ba", "4i", 0.4473, 0, 0.1881], ["Ni", "4i", 0.1587, 0, 0.2446], ["Sb", "4i", 0.2022, 0, 0.6193], ["N", "2a", 0, 0, 0]], "relaxed_in": "r²SCAN", "starting_structure": "a calculated one from the Alexandria database"}, "values": {"plasma_frequency_eV": 2.7, "rms_fermi_velocity_1e5_m_per_s": 3.55, "resistivity_times_mean_free_path_1e-16_ohm_m2": 26.1, "lowest_plasma_frequency_eV": 1.39, "highest_plasma_frequency_eV": 3.28, "resistivity_times_mean_free_path_along_best_axis_1e-16_ohm_m2": 18.4, "resistivity_times_mean_free_path_along_worst_axis_1e-16_ohm_m2": 88.1, "spin_polarisation_of_current_percent": 20}, "ground_state": {"method": "r²SCAN", "program": "dft", "energy_above_hull_meV_per_atom": 9, "magnetic_order": "ferromagnetic", "kind_of_order_is_decided_in_this_method": false}, "notes_on_the_results": {"notes": ["The plasma frequency is 3.28 eV at 23° from the normal to the ab plane, 3.02 along b and 1.39 at 4° from [10−1], with a root mean square of 2.70.", "The resistivity times λ is 18.4 × 10⁻¹⁶ Ω m² at 25° from the normal to the ab plane, 20.3 along b and 88.1 at 5° from [10−1], with a harmonic mean of 26.1.", "The mean plasma frequency is 2.09 eV for the majority spin and 1.70 eV for the minority spin, which add in squares. In these sums the two spins have 0.35 and 0.18 states per eV and atom, with root-mean-square velocities of 3.40 and 3.81 × 10⁵ m/s. With one relaxation time, the current's spin polarisation is 20%, in favour of the majority spin.", "The remaining notes are on the crystal's structure and ground state.", "The magnetic order is undecided, since the lowest states are too close to rank with confidence. DFT often gives a metal weak moments that the real one lacks, so this one's may not be real."]}, "run_times": {"this_property": ["r²SCAN single point with band energies, 5 runs (7 atoms, 540 k-points, spin-polarised): from 22 s (bands at 128 k-points) to 44 s (bands at 947 k-points) on 16 vCPUs (AMD EPYC), summing to 3.0 min.", "BoltzTraP2, band interpolation and Boltzmann transport, 3 runs (7 atoms, 10 bands): from 4 s (128 irreducible k-points) to 11 s (947 irreducible k-points) on 4 vCPUs, summing to 20 s.", "Together these used 50 vCPU-minutes."]}}